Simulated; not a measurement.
{"formula": "KLiPO3F·H2O", "space_group": "P2_1/c", "property": "a calculation that gave no result", "of": {"calculation": "Bader's analysis"}, "method": {"name": "Bader's analysis, for the crystal as relaxed in r²SCAN", "program": "dft"}, "notes": ["The remaining notes are on the crystal's structure and ground state.", "The gap in r²SCAN is typically 20 to 30% too narrow, by our tests."], "structure": {"cell": {"a": 5.392, "b": 7.406, "c": 12.427, "beta": 108.9}, "sites": [["K", "4e", 0.1637, 0.2232, 0.3436], ["Li", "4e", 0.3193, 0.0406, 0.6371], ["H", "4e", 0.3607, 0.5945, 0.6586], ["H", "4e", 0.456, 0.1038, 0.1581], ["P", "4e", 0.2418, 0.727, 0.9492], ["O", "4e", 0.019, 0.6245, 0.8671], ["O", "4e", 0.2694, 0.704, 0.0739], ["O", "4e", 0.4452, 0.005, 0.209], ["O", "4e", 0.5008, 0.7118, 0.9265], ["F", "4e", 0.1633, 0.5647, 0.4241]], "relaxed_in": "r²SCAN", "starting_structure": "a calculated one from the Materials Project"}, "ground_state": {"method": "r²SCAN", "program": "dft", "energy_above_hull_meV_per_atom": 36, "magnetic_order": "none"}, "notes_on_the_results": {"notes": ["The DFT code has no result, since this run didn't finish."]}, "run_times": {"this_calculation": ["r²SCAN single point with Bader charges, stopped by an error, 3 runs (40 atoms, 105 k-points): 1.7 to 3.2 min each on 16 vCPUs (AMD EPYC), summing to 6.7 min."]}}